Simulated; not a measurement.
{"formula": "CeCI", "space_group": "C2/m", "property": "relaxed structure and formation energy", "method": {"name": "r²SCAN+rVV10", "program": "dft", "known_error": "On layered crystals in our tests, it missed measured formation enthalpies by 0.08 eV per atom and volumes by 1.9% on average. Its competing phases and elements may have used any of our builds. Put on one zero, their energies agreed within 0.13 meV per atom in nine of ten, but about one magnetic run in fifty ended in another state."}, "notes": ["A learned potential took the relaxation's first steps, and DFT finished it. No distortion of lower symmetry was looked for, except any that an order of spins or orbitals brings, so the crystal may be unstable against one.", "The values with spin–orbit coupling rest on a further run, with no atom moved and the spins started along c. All the others leave it out.", "The hull is built from a list of measured and predicted phases of these elements, in the same method. Most of those were relaxed by a learned potential and then loosely by DFT, which in a few left the potential's cell as it was.", "Our list of phases has no other structure of this formula, so none was compared.", "r²SCAN leaves the 4f electron of trivalent Ce at the Fermi level, which can make an insulator a metal. A partly filled 4f shell has several states in r²SCAN, and a calculation can end in one that is up to 0.1 eV per atom above the lowest.", "Beside the open 4f shell of trivalent Ce, Eu or Yb, the gap in r²SCAN+rVV10 usually opens at the 4f levels, and was 4 to 8 times too narrow in our tests on five oxides.", "r²SCAN+rVV10 can choose the wrong magnetic order, or give one to a crystal that really has none.", "The moment on Ce is the spin alone, without the orbital moment, which opposes the spin and is usually larger."], "caution": "Some of these results are doubtful; see the notes after them.", "values": {"formation_energy_eV_per_atom": -1.034, "energy_above_hull_meV_per_atom": 0, "cohesive_energy_eV_per_atom": 5.54, "band_gap_eV": 0.07, "gap_is_direct": false, "least_direct_gap_eV": 0.22, "density_g_per_cm3": 5.8, "volume_Å3_per_atom": 26.63, "magnetic_order": "antiferromagnetic", "kind_of_order_is_decided_in_this_method": true, "net_moment_μB_per_formula_unit": 0.0, "formation_energy_with_spin_orbit_eV_per_atom": -1.028, "band_gap_with_spin_orbit_eV": 0.06, "dimensions_of_bonding": 2, "is_polar": false, "nearest_neighbours_Å": {"C–C": 1.34, "Ce–C": 2.41, "Ce–I": 3.21}, "neighbours": {"Ce": "5 C (1 at 2.41, 2 at 2.65 and 2 at 2.82 Å) and 3 I (2 at 3.21 and 1 at 3.31 Å)", "C": "1 C at 1.34 Å and 5 Ce (1 at 2.41, 2 at 2.65 and 2 at 2.82 Å)", "I": "3 Ce (2 at 3.21 and 1 at 3.31 Å)"}, "shortest_distances_of_other_pairs_Å": {"Ce–Ce": 3.51}, "lowest_mixture_of_other_formulas": [{"formula": "Ce2CI3", "space_group": "P2_1/c", "share_of_atoms": 0.5, "formation_energy_eV_per_atom": -1.339, "structure_is_by_analogy": true}, {"formula": "Ce2C2I", "space_group": "C2/c", "share_of_atoms": 0.417, "formation_energy_eV_per_atom": -0.862, "structure_is_by_analogy": true}, {"formula": "C", "share_of_atoms": 0.083}], "energy_above_that_mixture_meV_per_atom": -6}, "structure": {"cell": {"a": 7.534, "b": 3.981, "c": 10.671, "beta": 93.05}, "sites": [["Ce", "4i", 0.1469, 0, 0.1334], ["C", "4i", 0.4216, 0, 0.0266], ["I", "4i", 0.1686, 0, 0.6623]], "relaxed_in": "r²SCAN+rVV10", "before_relaxation": {"source": "a calculated one from the Alexandria database", "space_group": "C2/m", "cell": {"a": 7.505, "b": 3.972, "c": 11.242, "beta": 93.11}, "sites": [["Ce", "4i", 0.1454, 0, 0.1221], ["C", "4i", 0.421, 0, 0.027], ["I", "4i", 0.1724, 0, 0.6834]]}}, "notes_on_the_results": {"notes": ["One compound that might be among its lowest competing phases, Ce₁₂C₆I₁₇ (from the Materials Project, space group C2/c, with 70 atoms in its primitive cell), went uncalculated, so the energy above the hull may be too low.", "Through its 5 C and 3 I, Ce shares faces with 3 Ce, and edges with 8 Ce.", "The strongest bonds, judged by their lengths, form layers, and the shortest contact between those is I–I at 4.18 Å.", "The formation energy is relative to fcc Ce, graphite and solid I₂.", "By an estimate, a mixture with Ce₃C₂I₃ (structure by analogy, space group C222_1), which is not calculated here, lies about 10 meV per atom below the lowest calculated mixture of competing phases. That is too little for an estimate to count, so the energy above the hull may be too low. The estimate rests on stored DFT results in the DFT code's r²SCAN+rVV10.", "The band gap is indirect, from a point near k = (1, 0.22, 0) to a point near k = (0, 0.16, 0.07). The least direct gap lies at a point near k = (0, 0.06, 0.5). Here k is in the reciprocal axes of the conventional cell.", "Spin–orbit coupling changes the gap by at most a third, and on average narrows the direct gaps by under a third of the least one, so the bands are taken not to be inverted by it."]}, "run_times": {"relaxation_and_ground_state": ["The learned potential PET-MAD, first guess at the structure, which DFT may not use (6 atoms): 12 s on 4 vCPUs (AMD EPYC).", "r²SCAN+rVV10 single point, 2 runs (6 atoms): 15 s (225 k-points, light settings) and 22 s (60 k-points, spin-polarised) on 4 vCPUs (Intel Xeon).", "r²SCAN+rVV10 single point, 5 runs (spin-polarised, light settings): from 6 s to 29 s (both of those: 12 atoms, 120 k-points) on 16 vCPUs, summing to 1.8 min.", "r²SCAN+rVV10 relaxation, 2 runs (6 atoms, spin-polarised): 4.7 min (240 k-points, 11 steps) and 5.7 min (576 k-points, 7 steps) on 16 vCPUs (Intel Xeon).", "r²SCAN+rVV10 single point, 10 runs (spin-polarised, light settings): from 24 s (12 atoms, 120 k-points) to 4.0 min (24 atoms, 60 k-points) on 16 vCPUs, summing to 12 min.", "r²SCAN+rVV10 relaxation, 4 runs (6 atoms): from 16 s (588 k-points, spin-polarised, 2 steps) to 54 s (243 k-points, spin-polarised, 7 steps) on 16 vCPUs, summing to 2.5 min.", "r²SCAN+rVV10 single point with band energies, 3 runs (6 atoms, spin-polarised): from 13 s (200 k-points, bands at 14 k-points) to 80 s (588 k-points, bands at 374 k-points) on 16 vCPUs (Intel Xeon), summing to 2.1 min.", "r²SCAN+rVV10+SOC single point with band energies, 2 runs (6 atoms, 200 k-points): 18 s (bands at 14 k-points) and 60 s (with a search for the band edges over many further k-points) on 16 vCPUs.", "Together these used 8.1 vCPU-hours."]}}